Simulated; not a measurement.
{"formula": "RbTi2(PO4)3", "space_group": "R-3c", "property": "the elastic constants, and the bulk, shear and Young's moduli", "method": {"name": "small strains, starting from the crystal as relaxed in r²SCAN", "program": "VASP 6.6.1", "run_in": "r²SCAN", "as_run": ["VASP strained the relaxed crystal, in r²SCAN."], "by_quantity": ["bulk modulus: r²SCAN, Hill's mean"], "in_general": "The cell is strained slightly along each independent direction, its atoms are relaxed, and the elastic constants are read from the stresses, in the ground state's own method and magnetic order. The moduli are Hill's means for a dense polycrystal at 0 K. They say how a perfect crystal gives at first, and nothing of when it yields or breaks. Our DFT code, VASP or ABINIT gives the forces and stresses, and our own scripts fit the constants to them. Outside our DFT code they also relax the atoms, and they correct VASP's stress for its cutoff."}, "notes": ["VASP strained the relaxed crystal, in r²SCAN."], "values": {"bulk_modulus_in_GPa": 127, "shear_modulus_in_GPa": 63, "Young's_modulus_in_GPa": 161}, "structure": {"cell": {"a": 8.331, "c": 23.647}, "sites": [["Rb", "6b", 0, 0, 0], ["Ti", "12c", 0, 0, 0.1511], ["P", "18e", 0.2795, 0, 0.25], ["O", "36f", 0.0313, 0.2011, 0.898], ["O", "36f", 0.0657, 0.2122, 0.1995]], "relaxed_in": "r²SCAN", "starting_structure": "a measured one from the Crystallography Open Database"}, "notes_on_the_results": {"notes": ["Elastic constants in GPa (atoms relaxed under strains of about 1%, x along a and y in the plane of a and b): C₁₁ = 178, C₁₂ = 71.2, C₁₃ = 109, C₃₃ = 241, C₄₄ = 85.9, C₁₄ = −11.6.", "A polycrystal, by Hill's mean: bulk modulus 127 GPa, shear modulus 62.7 GPa, Young's modulus 161 GPa, Poisson's ratio 0.29."]}, "run_times": {"this_calculation": ["The learned potential PET-OMat, finite-difference Hessian to precondition DFT's relaxation, 5 runs (36 atoms): 12 to 17 s each on 4 vCPUs (AMD EPYC), summing to 80 s.", "VASP, r²SCAN relaxation in a fixed cell for the elastic constants, 5 runs (36 atoms, 50 k-points): from 11 min (2 steps) to 64 min (6 steps) on 16 vCPUs, summing to 4.1 h.", "Together these used 66 vCPU-hours."]}}